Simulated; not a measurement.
{"material": "Pm-3m Cu₃Au(110) on P6/mmm YCu₅(10-10)", "family": "joints between two conductors", "design": {"substrate": "YCu5", "film": "Cu3Au", "fit": 1}, "method": "One abrupt interface between two stoichiometric slabs in vacuum, at 0 K, with the film strained to the substrate. Indices are on the axes of each space group's standard setting. Each crystal was relaxed beforehand in r²SCAN+rVV10 in VASP. The learned potential PET-MAD ranked its faces and endings, and with D3 chose the arrangement, and but for magnetic metals and some other magnets set the film's thinning and inner displacements and each slab's far face, which DFT holds as they are. r²SCAN+rVV10 in our DFT code (PAW, 480 eV, dipole correction) relaxed up to 6 Å on each side of the interface, and the same atoms of each slab alone, for up to three pairs of endings. The values are those of the pair with the highest work of separation less the cost of its two cuts, which is the potential's less what the bare slabs gain in DFT.", "check_against_measurements": {"summary": "The works were compared with published values for 30 pairs. The 6 pairs of solid elements, whose values rest on estimated surface energies, were 0.27 J/m² off (root mean square), but the 24 of a metal on a carbide, nitride or boride, mostly measured as liquid drops and then raised by 28% (the median by which the solid metals' calculated surface energies exceed their liquids' measured surface tensions), were 1.3 J/m² too high on average, and their differences hardly beat predicting none (1.15 against 1.26 J/m²). The work functions of 41 faces, nearly all of elements, were 0.31 eV off, and 0.11 eV too low on average. Works between other compounds, and the distance, are unchecked. About a fifth of the library was added after this comparison: most of its magnets, ordered alloys and semimetals, every crystal of over 24 atoms, and those with Pr, Nd or a noble gas.", "properties": {"work of separation": {"bar": "missed, with an error in a change of 1.18 J/m², against a bar of 0.45 and 1.44 for predicting no change", "least_change_taken_as_resolved": "1.45 J/m²"}, "contact potential": {"bar": "missed, with an error in a change of 0.41 eV, against a bar of 0.30 and 0.82 for predicting no change", "least_change_taken_as_resolved": "0.45 eV"}}}, "warnings": ["Nothing tests how far the two crystals would react in time, or whether this interface could be grown. Other faces, endings or oxygen contents can give very different values."], "caution": "Some of these results are doubtful; see the notes after them.", "substrate": {"formula": "YCu5", "space_group": "P6/mmm", "lattice_lengths_A": [4.995, 4.995, 4.01], "face": "(10-10)", "cells_in_the_ending": 1, "outer_planes_before_relaxing": "YCu, Cu at 1.4 Å, Cu₂ at 2.2 Å, Cu at 2.9 Å", "on_the_relaxed_bare_face": "each element's outermost atom lies at a depth of 0.0 Å for Cu and 0.0 Å for Y", "bare_work_function_eV": 3.41}, "film": {"formula": "Cu3Au", "space_group": "Pm-3m", "lattice_lengths_A": [3.726, 3.726, 3.726], "face": "(110)", "cells_in_the_ending": 1, "outer_planes_before_relaxing": "CuAu, Cu₂ at 1.3 Å, CuAu at 2.6 Å", "on_the_relaxed_bare_face": "each element's outermost atom lies at a depth of 0.0 Å for Au and 0.0 Å for Cu", "note": "The lattice lengths are the unstrained crystal's, and the bare levels the strained film's.", "bare_work_function_eV": 4.78}, "fit": "4 cells of Cu₃Au(110) on 4 of YCu₅(10-10), with [1-11] along [1-213], in 80.1 Å² and 152 atoms; the film is strained by +4.2% and −2.1% in the plane and −1.1% along its normal", "values": {"work_of_separation_J_per_m2": 3.13, "shortest_distance_across_A": 2.39, "contact_potential_eV": 1.37}, "standard_errors": {}, "definitions": {"work_of_separation_J_per_m2": "The energy to part the interface into two relaxed slabs, with the film still strained.", "shortest_distance_across_A": "The shortest distance between an atom of the substrate and one of the film.", "contact_potential_eV": "The film's work function less the substrate's, on the bare faces that join."}, "search": ["the learned potential PET-MAD, with D3's dispersion, relaxed 32 placings of 4 pairs of endings, and has a work of separation of 3.42 J/m² for this one", "YCu₅ ends, before relaxing and in one cell of its face, in YCu, Cu at 1.4 Å, Cu₂ at 2.2 Å, Cu at 2.9 Å", "Cu₃Au ends, before relaxing and in one cell of its face, in CuAu, Cu₂ at 1.3 Å, CuAu at 2.6 Å"], "other_endings": ["in the same DFT with YCu₅ ending in Cu, Cu₂ at 0.7 Å, Cu at 1.4 Å, YCu at 2.9 Å and Cu₃Au ending in Cu₂, CuAu at 1.3 Å, Cu₂ at 2.6 Å, which ranks 0.21 J/m² behind: contact potential +0.17 eV and work of separation 2.91 J/m², with a bare work function of 4.37 eV for YCu₅, a bare work function of 4.54 eV for Cu₃Au and Cu–Cu nearest across (its joined cell's furthest atom, of Cu, moved 1.63 Å; less sure, for a rearranged joined cell)", "in the same DFT with YCu₅ ending in Cu, Cu₂ at 0.7 Å, Cu at 1.4 Å, YCu at 2.9 Å, which ranks 0.24 J/m² behind: contact potential +0.41 eV and work of separation 2.89 J/m², with a bare work function of 4.37 eV for YCu₅ and Cu–Cu nearest across (its joined cell's furthest atom, of Cu, moved 1.64 Å; less sure, for a rearranged joined cell)"], "bonding": "shortest distance across 2.39 Å (Cu–Cu, the film's atom first); contacts within 1.17 times their covalent radii and 0.7 Å of both atoms' shortest: Cu–Cu 11.2 per nm² at 2.39–2.67 Å, Au–Cu 7.5 per nm² at 2.54–2.96 Å, Cu–Y 13.7 per nm² at 2.81–3.43 Å, Au–Y 10.0 per nm² at 2.84–3.03 Å", "structure": {"cell_A": [[4.01, 4.995, 0.0], [-8.02, 9.99, 0.0], [0.0, 0.0, 38.4]], "symbols": "Cu Cu Cu Cu Y Cu Cu Cu Cu Cu Y Cu Cu Cu Cu Cu Y Cu Cu Cu Cu Cu Y Cu Cu Cu Cu Cu Y Cu Cu Cu Cu Cu Y Cu Cu Cu Cu Cu Y Cu Cu Cu Cu Cu Y Cu Cu Cu Cu Cu Y Cu Cu Cu Cu Cu Y Cu Cu Cu Cu Cu Y Cu Cu Cu Cu Cu Y Cu Cu Cu Cu Au Cu Cu Cu Au Cu Cu Cu Au Cu Cu Cu Au Cu Cu Cu Au Cu Cu Cu Au Cu Cu Cu Au Cu Cu Cu Au Cu Cu Cu Au Cu Cu Cu Au Cu Cu Cu Au Cu Cu Cu Au Cu Cu Cu Au Cu Cu Cu Au Cu Cu Cu Au Cu Cu Cu Au Cu Cu Cu Au Cu Cu Cu Au Cu Cu Cu Au Cu Cu Cu Au", "substrate_atoms": 72, "positions_from_the_learned_potential_A": [[-0.01, 9.99, 6.91], [-2.01, 6.2, 7.6], [-2.01, 8.79, 7.6], [-4.01, 7.49, 8.08], [-0.01, 9.99, 9.63], [-2.01, 7.49, 9.66], [-4.01, 7.49, 11.1], [-2.01, 8.74, 11.79], [-2.01, 6.24, 11.79], [-4.01, 9.99, 12.51], [-4.03, 7.5, 13.96], [-2.02, 5.01, 13.91], [-4.02, 5.01, 15.38], [-2.02, 6.25, 16.04], [-2.0, 8.75, 16.05], [-4.01, 7.47, 16.86], [0.07, 9.88, 18.27], [-1.93, 7.5, 18.2], [-4.02, 9.99, 6.91], [-2.01, 11.19, 7.6], [-6.02, 8.79, 7.6], [-4.01, 12.49, 8.08], [-4.02, 9.99, 9.63], [-2.01, 12.49, 9.66], [-4.01, 12.49, 11.1], [-6.02, 8.74, 11.79], [-2.01, 11.24, 11.79], [-4.01, 14.98, 12.51], [-4.01, 12.51, 13.98], [-2.0, 10.01, 13.93], [-4.0, 10.0, 15.33], [-2.01, 11.29, 16.09], [-5.98, 8.76, 16.08], [-4.02, 12.6, 16.89], [-3.73, 10.0, 18.16], [-6.06, 7.85, 18.34], [4.0, 4.99, 6.91], [-6.02, 11.19, 7.6], [2.0, 3.79, 7.6], [-0.0, 2.5, 8.08], [4.0, 5.0, 9.63], [2.0, 2.5, 9.66], [0.0, 2.5, 11.1], [2.01, 3.75, 11.79], [-6.02, 11.24, 11.79], [0.0, 4.99, 12.51], [0.02, 2.47, 13.92], [-6.03, 9.99, 13.94], [-4.0, 14.97, 15.48], [-5.98, 11.24, 16.06], [1.97, 3.72, 16.13], [-0.01, 2.42, 16.73], [3.74, 5.11, 18.5], [-6.13, 12.25, 18.24], [-0.01, 4.99, 6.91], [2.0, 6.2, 7.6], [-2.01, 3.79, 7.6], [-0.0, 7.49, 8.08], [-0.01, 5.0, 9.63], [2.0, 7.49, 9.66], [0.0, 7.49, 11.1], [-2.01, 3.75, 11.79], [2.01, 6.24, 11.79], [0.0, 9.99, 12.51], [-0.01, 7.5, 13.9], [2.03, 4.96, 13.94], [-0.01, 4.99, 15.3], [1.98, 6.2, 16.05], [-2.0, 3.72, 15.99], [0.01, 7.47, 16.7], [-0.12, 4.97, 18.14], [-1.98, 2.49, 18.12], [-0.74, 5.4, 31.49], [-3.1, 4.82, 31.49], [-1.41, 3.24, 30.48], [0.09, 7.61, 30.5], [-3.19, 4.79, 29.06], [-0.65, 5.43, 29.06], [0.09, 7.61, 27.84], [-1.42, 3.24, 27.82], [-0.67, 5.42, 26.54], [-3.17, 4.8, 26.54], [-1.42, 3.24, 25.23], [0.08, 7.61, 25.23], [-3.19, 4.78, 23.94], [-0.69, 5.43, 23.99], [0.08, 7.53, 22.59], [-1.42, 3.26, 22.68], [-0.3, 5.32, 21.5], [-3.73, 4.69, 21.41], [-1.57, 3.6, 20.19], [0.16, 7.38, 19.84], [-1.74, 9.15, 31.49], [-4.1, 8.57, 31.49], [-2.42, 6.98, 30.48], [-4.92, 6.36, 30.5], [-4.19, 8.54, 29.06], [-1.65, 9.17, 29.06], [-4.93, 6.36, 27.84], [-2.42, 6.98, 27.82], [-1.67, 9.17, 26.54], [-4.18, 8.54, 26.54], [-2.42, 6.98, 25.23], [-4.93, 6.36, 25.23], [-4.11, 8.55, 24.01], [-1.62, 9.14, 23.82], [-4.95, 6.43, 22.67], [-2.43, 6.9, 22.59], [-2.0, 8.54, 20.63], [-4.31, 8.58, 21.56], [-2.11, 6.04, 20.14], [-1.85, 10.99, 20.21], [-2.74, 12.89, 31.49], [-5.1, 12.32, 31.49], [-3.42, 10.73, 30.48], [-5.93, 10.11, 30.5], [-5.19, 12.29, 29.06], [-2.65, 12.92, 29.06], [-5.93, 10.11, 27.84], [-3.42, 10.73, 27.82], [-2.67, 12.92, 26.54], [-5.18, 12.29, 26.54], [-3.42, 10.73, 25.23], [-5.93, 10.11, 25.23], [-5.12, 12.32, 24.04], [-2.67, 12.93, 23.93], [-5.94, 10.13, 22.69], [-3.38, 10.71, 22.64], [-2.7, 13.08, 21.41], [-5.19, 12.22, 21.64], [-3.96, 7.5, 19.48], [-5.86, 10.18, 20.05], [0.27, 1.65, 31.49], [1.92, 6.07, 31.49], [3.6, 4.49, 30.48], [1.09, 3.86, 30.5], [1.82, 6.04, 29.06], [0.35, 1.68, 29.06], [1.09, 3.86, 27.84], [3.6, 4.49, 27.82], [0.34, 1.68, 26.54], [1.84, 6.05, 26.54], [3.59, 4.49, 25.23], [1.09, 3.86, 25.23], [1.82, 6.05, 23.91], [0.33, 1.68, 23.95], [1.14, 3.8, 22.72], [3.58, 4.58, 22.57], [0.4, 1.78, 21.3], [2.02, 6.19, 21.18], [-4.12, 12.41, 19.52], [1.54, 3.89, 20.15]], "relaxed_positions_A": [[-0.01, 9.99, 6.91], [-2.01, 6.2, 7.6], [-2.01, 8.79, 7.6], [-4.01, 7.49, 8.08], [-0.01, 9.99, 9.63], [-2.01, 7.49, 9.66], [-4.01, 7.49, 11.1], [-2.01, 8.74, 11.79], [-2.01, 6.24, 11.79], [-4.01, 9.99, 12.51], [-4.03, 7.5, 13.96], [-2.02, 5.01, 13.91], [-4.02, 5.0, 15.39], [-2.02, 6.25, 16.05], [-2.0, 8.75, 16.06], [-4.01, 7.45, 16.87], [0.08, 9.88, 18.27], [-1.93, 7.51, 18.21], [-4.02, 9.99, 6.91], [-2.01, 11.19, 7.6], [-6.02, 8.79, 7.6], [-4.01, 12.49, 8.08], [-4.02, 9.99, 9.63], [-2.01, 12.49, 9.66], [-4.01, 12.49, 11.1], [-6.02, 8.74, 11.79], [-2.01, 11.24, 11.79], [-4.01, 14.98, 12.51], [-4.01, 12.51, 13.97], [-2.0, 10.0, 13.94], [-3.99, 10.02, 15.32], [-2.01, 11.3, 16.1], [-5.97, 8.77, 16.09], [-4.02, 12.61, 16.89], [-3.77, 10.0, 18.15], [-6.06, 7.81, 18.33], [4.0, 4.99, 6.91], [-6.02, 11.19, 7.6], [2.0, 3.79, 7.6], [-0.0, 2.5, 8.08], [4.0, 5.0, 9.63], [2.0, 2.5, 9.66], [0.0, 2.5, 11.1], [2.01, 3.75, 11.79], [-6.02, 11.24, 11.79], [0.0, 4.99, 12.51], [0.03, 2.47, 13.92], [-6.03, 9.99, 13.94], [-4.01, 14.97, 15.49], [-5.97, 11.24, 16.06], [1.96, 3.73, 16.12], [-0.02, 2.43, 16.73], [3.75, 5.12, 18.52], [-6.12, 12.28, 18.23], [-0.01, 4.99, 6.91], [2.0, 6.2, 7.6], [-2.01, 3.79, 7.6], [-0.0, 7.49, 8.08], [-0.01, 5.0, 9.63], [2.0, 7.49, 9.66], [0.0, 7.49, 11.1], [-2.01, 3.75, 11.79], [2.01, 6.24, 11.79], [0.0, 9.99, 12.51], [-0.0, 7.5, 13.91], [2.03, 4.97, 13.94], [-0.01, 4.99, 15.3], [1.98, 6.21, 16.05], [-2.0, 3.73, 16.0], [0.0, 7.49, 16.71], [-0.1, 4.97, 18.13], [-1.99, 2.5, 18.12], [-0.75, 5.39, 31.54], [-3.11, 4.82, 31.53], [-1.42, 3.23, 30.52], [0.08, 7.6, 30.55], [-3.2, 4.79, 29.11], [-0.66, 5.42, 29.11], [0.08, 7.6, 27.89], [-1.43, 3.23, 27.87], [-0.68, 5.42, 26.58], [-3.18, 4.79, 26.58], [-1.43, 3.23, 25.28], [0.07, 7.6, 25.28], [-3.2, 4.78, 23.98], [-0.7, 5.42, 24.03], [0.08, 7.54, 22.63], [-1.43, 3.26, 22.72], [-0.31, 5.32, 21.53], [-3.71, 4.69, 21.42], [-1.53, 3.58, 20.2], [0.17, 7.38, 19.89], [-1.75, 9.14, 31.54], [-4.11, 8.56, 31.53], [-2.43, 6.98, 30.52], [-4.93, 6.35, 30.55], [-4.2, 8.53, 29.11], [-1.66, 9.17, 29.11], [-4.94, 6.35, 27.89], [-2.43, 6.98, 27.87], [-1.68, 9.16, 26.58], [-4.19, 8.54, 26.58], [-2.43, 6.98, 25.28], [-4.94, 6.35, 25.28], [-4.12, 8.55, 24.05], [-1.63, 9.13, 23.88], [-4.95, 6.43, 22.71], [-2.44, 6.89, 22.62], [-2.0, 8.52, 20.64], [-4.3, 8.57, 21.59], [-2.11, 6.04, 20.15], [-1.86, 10.99, 20.24], [-2.75, 12.89, 31.54], [-5.11, 12.31, 31.53], [-3.43, 10.73, 30.52], [-5.94, 10.1, 30.55], [-5.2, 12.28, 29.11], [-2.66, 12.92, 29.11], [-5.94, 10.1, 27.89], [-3.43, 10.72, 27.87], [-2.68, 12.91, 26.58], [-5.19, 12.28, 26.58], [-3.43, 10.72, 25.28], [-5.94, 10.1, 25.28], [-5.14, 12.31, 24.08], [-2.67, 12.93, 23.98], [-5.94, 10.13, 22.72], [-3.38, 10.7, 22.68], [-2.71, 13.07, 21.45], [-5.17, 12.22, 21.66], [-3.96, 7.51, 19.49], [-5.87, 10.18, 20.09], [0.26, 1.65, 31.54], [1.91, 6.07, 31.53], [3.59, 4.48, 30.52], [1.08, 3.86, 30.55], [1.81, 6.04, 29.11], [0.34, 1.68, 29.11], [1.08, 3.86, 27.89], [3.59, 4.48, 27.87], [0.33, 1.67, 26.58], [1.83, 6.04, 26.58], [3.58, 4.48, 25.28], [1.08, 3.86, 25.28], [1.8, 6.04, 23.95], [0.33, 1.67, 23.99], [1.13, 3.8, 22.75], [3.57, 4.57, 22.62], [0.39, 1.78, 21.36], [2.02, 6.18, 21.24], [-4.12, 12.42, 19.55], [1.54, 3.89, 20.18]], "largest_force_eV_per_A": 0.02}, "notes_on_the_results": {"warnings": ["The joined cell has rearranged, moving an atom of Cu in Cu₃Au by 3.3 Å, and another search could end elsewhere."]}, "run_times": ["structure search with the learned potential PET-MAD and D3 (152 atoms): 361 s on 16 vCPUs (AMD EPYC).", "r²SCAN+rVV10 relaxation of a slab in our DFT code, 7 runs (72 to 152 atoms): 63 to 962 s each on 16 vCPUs (AMD EPYC, Intel Xeon).", "r²SCAN+rVV10 single point of a slab in our DFT code, 3 runs (152 atoms): 363 to 481 s each on 60 vCPUs (Intel Xeon).", "r²SCAN+rVV10 single point of a slab in our DFT code, 4 runs (72 to 80 atoms): 116 to 370 s each on 16 vCPUs (AMD EPYC, Intel Xeon)."]}